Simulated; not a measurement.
{"series": "Core levels after adsorption of the methylaluminium chlorides on bare monoclinic ZrO₂(-111)", "what_changes": "the number of Cl", "about": "These values are gathered from the members' own records, and the series may have further members that aren't given here. A pair of members is compared in the methods that have both. The methods disagree on it if two put it in opposite orders, each by more than any stated margin, and it's otherwise too close to tell if one is within that margin. Signs are counted likewise. A percentage is null where the mean size is within the margin. Agreement between methods doesn't show that they're right.", "quantities": [{"quantity": "Al 2p3/2 binding energy from the clean face's vacuum level, in eV", "methods_and_checks": ["Plane-wave PAW DFT in VASP 6.6.1, as the difference of total energies with and without a core hole, corrected on a surface for the hole's periodic images. Each functional takes the same structure, which r²SCAN+rVV10 in our DFT code relaxed, mostly from a learned potential's proposal. Each element's binding energies are tied to one measured line, so the functionals' agreement on their size shows little, and it's their changes between members that test them. The runs have a frozen core, and on our test molecules r²SCAN's 2p shifts of Al, Si, P and S were on average 6 to 7% larger than all-electron PySCF's, by up to 0.6 eV, and some metals' were off by as large a share or more. A small shift whose initial- and final-state parts nearly cancel can be off by a larger one. A member with unlike atoms of an element gives the sort that its note names. Unless the quantity names an element, that atom can be of another element from one member to the next, as the one that binds comes first. Outside metals each face has its own zero, its vacuum level, so a change of binding energy between faces includes that of their potentials, and spectra wouldn't show it as it stands. Members can differ in their site and coverage, and their own records have the known errors."], "members": [{"member": "AlMe2Cl", "note": "2p3/2 of Al in AlMe2Cl, bonded to 2 C and Cl, and to O of the surface; its sort is unchecked against measurements", "r²SCAN": 78.23, "HSE06": 78.2, "PBEsol": 78.13}, {"member": "AlCl3", "note": "2p3/2 of Al in AlCl3, bonded to 3 Cl, and to O of the surface; its sort is unchecked against measurements", "r²SCAN": 79.73, "HSE06": 79.71, "PBEsol": 79.51}], "agreement": {"margin": 0.1, "all methods": {"on_each_member's_sign": {"agree": 2, "disagree": 0}, "on_each_pair's_order": {"agree": 1, "disagree": 0}}, "HSE06 against r²SCAN": {"on_each_member's_sign": {"agree": 2, "disagree": 0}, "on_each_pair's_order": {"agree": 1, "disagree": 0}, "mean_difference": -0.025, "mean_absolute_difference_as_percent_of_the_mean_size": 0.0, "mean_absolute_difference_in_changes_between_members_as_percent_of_their_mean_size": 0.7}, "PBEsol against r²SCAN": {"on_each_member's_sign": {"agree": 2, "disagree": 0}, "on_each_pair's_order": {"agree": 1, "disagree": 0}, "mean_difference": -0.16, "mean_absolute_difference_as_percent_of_the_mean_size": 0.2, "mean_absolute_difference_in_changes_between_members_as_percent_of_their_mean_size": 8.0}}}, {"quantity": "shift of the named atom's line from the free molecule's, in eV", "methods_and_checks": ["Plane-wave PAW DFT in VASP 6.6.1, as the difference of total energies with and without a core hole, corrected on a surface for the hole's periodic images. Each functional takes the same structure, which r²SCAN+rVV10 in our DFT code relaxed, mostly from a learned potential's proposal. Each element's binding energies are tied to one measured line, so the functionals' agreement on their size shows little, and it's their changes between members that test them. The runs have a frozen core, and on our test molecules r²SCAN's 2p shifts of Al, Si, P and S were on average 6 to 7% larger than all-electron PySCF's, by up to 0.6 eV, and some metals' were off by as large a share or more. A small shift whose initial- and final-state parts nearly cancel can be off by a larger one. A member with unlike atoms of an element gives the sort that its note names. Unless the quantity names an element, that atom can be of another element from one member to the next, as the one that binds comes first. Outside metals each face has its own zero, its vacuum level, so a change of binding energy between faces includes that of their potentials, and spectra wouldn't show it as it stands. Members can differ in their site and coverage, and their own records have the known errors."], "members": [{"member": "AlMe2Cl", "note": "2p3/2 of Al in AlMe2Cl, bonded to 2 C and Cl, and to O of the surface; counted from free AlMe2Cl's Al bonded to 2 C and Cl; its sort is unchecked against measurements", "r²SCAN": -2.22, "HSE06": -2.23, "PBEsol": -2.24}, {"member": "AlCl3", "note": "2p3/2 of Al in AlCl3, bonded to 3 Cl, and to O of the surface; counted from free AlCl3's Al bonded to 3 Cl; its sort is unchecked against measurements", "r²SCAN": -2.91, "HSE06": -2.93, "PBEsol": -2.9}], "agreement": {"margin": 0.1, "all methods": {"on_each_member's_sign": {"agree": 2, "disagree": 0}, "on_each_pair's_order": {"agree": 1, "disagree": 0}}, "HSE06 against r²SCAN": {"on_each_member's_sign": {"agree": 2, "disagree": 0}, "on_each_pair's_order": {"agree": 1, "disagree": 0}, "mean_difference": -0.015, "mean_absolute_difference_as_percent_of_the_mean_size": 0.6, "mean_absolute_difference_in_changes_between_members_as_percent_of_their_mean_size": 1.4}, "PBEsol against r²SCAN": {"on_each_member's_sign": {"agree": 2, "disagree": 0}, "on_each_pair's_order": {"agree": 1, "disagree": 0}, "mean_difference": -0.005, "mean_absolute_difference_as_percent_of_the_mean_size": 0.6, "mean_absolute_difference_in_changes_between_members_as_percent_of_their_mean_size": 4.3}}}, {"quantity": "Cl 2p3/2 binding energy from the clean face's vacuum level, in eV", "methods_and_checks": ["Plane-wave PAW DFT in VASP 6.6.1, as the difference of total energies with and without a core hole, corrected on a surface for the hole's periodic images. Each functional takes the same structure, which r²SCAN+rVV10 in our DFT code relaxed, mostly from a learned potential's proposal. Each element's binding energies are tied to one measured line, so the functionals' agreement on their size shows little, and it's their changes between members that test them. The runs have a frozen core, and on our test molecules r²SCAN's 2p shifts of Al, Si, P and S were on average 6 to 7% larger than all-electron PySCF's, by up to 0.6 eV, and some metals' were off by as large a share or more. A small shift whose initial- and final-state parts nearly cancel can be off by a larger one. A member with unlike atoms of an element gives the sort that its note names. Unless the quantity names an element, that atom can be of another element from one member to the next, as the one that binds comes first. Outside metals each face has its own zero, its vacuum level, so a change of binding energy between faces includes that of their potentials, and spectra wouldn't show it as it stands. Members can differ in their site and coverage, and their own records have the known errors."], "members": [{"member": "AlMe2Cl", "note": "2p3/2 of Cl in AlMe2Cl, bonded to Al, and to Zr of the surface; its sort is unchecked against measurements", "r²SCAN": 204.09, "HSE06": 204.09, "PBEsol": 204.09}, {"member": "AlCl3", "note": "2p3/2 of Cl in AlCl3, bonded to Al, and to Zr of the surface; its sort is unchecked against measurements", "r²SCAN": 204.35, "HSE06": 204.37, "PBEsol": 204.36}], "agreement": {"margin": 0.1, "all methods": {"on_each_member's_sign": {"agree": 2, "disagree": 0}, "on_each_pair's_order": {"agree": 1, "disagree": 0}}, "HSE06 against r²SCAN": {"on_each_member's_sign": {"agree": 2, "disagree": 0}, "on_each_pair's_order": {"agree": 1, "disagree": 0}, "mean_difference": 0.01, "mean_absolute_difference_as_percent_of_the_mean_size": 0.0, "mean_absolute_difference_in_changes_between_members_as_percent_of_their_mean_size": 7.7}, "PBEsol against r²SCAN": {"on_each_member's_sign": {"agree": 2, "disagree": 0}, "on_each_pair's_order": {"agree": 1, "disagree": 0}, "mean_difference": 0.005, "mean_absolute_difference_as_percent_of_the_mean_size": 0.0, "mean_absolute_difference_in_changes_between_members_as_percent_of_their_mean_size": 3.8}}}, {"quantity": "shift from the substrate's own line, of a surface atom that the species has changed, in eV", "methods_and_checks": ["Plane-wave PAW DFT in VASP 6.6.1, as the difference of total energies with and without a core hole, corrected on a surface for the hole's periodic images. Each functional takes the same structure, which r²SCAN+rVV10 in our DFT code relaxed, mostly from a learned potential's proposal. Each element's binding energies are tied to one measured line, so the functionals' agreement on their size shows little, and it's their changes between members that test them. The runs have a frozen core, and on our test molecules r²SCAN's 2p shifts of Al, Si, P and S were on average 6 to 7% larger than all-electron PySCF's, by up to 0.6 eV, and some metals' were off by as large a share or more. A small shift whose initial- and final-state parts nearly cancel can be off by a larger one. A member with unlike atoms of an element gives the sort that its note names. Unless the quantity names an element, that atom can be of another element from one member to the next, as the one that binds comes first. Outside metals each face has its own zero, its vacuum level, so a change of binding energy between faces includes that of their potentials, and spectra wouldn't show it as it stands. Members can differ in their site and coverage, and their own records have the known errors."], "members": [{"member": "AlMe2Cl", "note": "3d5/2 of surface Zr bonded to 6 O, and to Cl of the species; its sort is unchecked against measurements", "r²SCAN": 0.08, "HSE06": 0.1, "PBEsol": 0.05}, {"member": "AlCl3", "note": "3d5/2 of surface Zr bonded to 6 O, and to Cl of the species; its sort is unchecked against measurements", "r²SCAN": 0.15, "HSE06": 0.16, "PBEsol": 0.12}], "agreement": {"margin": 0.1, "all methods": {"on_each_member's_sign": {"agree": 1, "disagree": 0, "too_close_to_tell": 1}, "on_each_pair's_order": {"agree": 0, "disagree": 0, "too_close_to_tell": 1}}, "HSE06 against r²SCAN": {"on_each_member's_sign": {"agree": 1, "disagree": 0, "too_close_to_tell": 1}, "on_each_pair's_order": {"agree": 0, "disagree": 0, "too_close_to_tell": 1}, "mean_difference": 0.015, "mean_absolute_difference_as_percent_of_the_mean_size": 13.0, "mean_absolute_difference_in_changes_between_members_as_percent_of_their_mean_size": null}, "PBEsol against r²SCAN": {"on_each_member's_sign": {"agree": 1, "disagree": 0, "too_close_to_tell": 1}, "on_each_pair's_order": {"agree": 0, "disagree": 0, "too_close_to_tell": 1}, "mean_difference": -0.03, "mean_absolute_difference_as_percent_of_the_mean_size": 26.1, "mean_absolute_difference_in_changes_between_members_as_percent_of_their_mean_size": null}}}]}